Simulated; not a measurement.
{"formula": "La2AuZn16", "space_group": "R3m", "property": "Mössbauer parameters", "of": {"nucleus": "197Au"}, "method": {"name": "r²SCAN", "program": "dft", "known_error": "Those of linear gold(I) were 11 to 38% too small, and those of square-planar gold(III) up to 1.9 mm/s off, most of all where the measured one is near zero."}, "notes": ["Spin–orbit coupling is left out, which can move the gradients at and beside Au. In our tests it moved some heavy elements' by next to nothing, and Bi's in Bi₂Se₃ by over half."], "structure": {"cell": {"a": 9.04, "c": 13.242}, "sites": [["La", "3a", 0, 0, 0], ["La", "3a", 0, 0, 0.3231], ["Au", "3a", 0, 0, 0.5608], ["Zn", "3a", 0, 0, 0.7632], ["Zn", "9b", 0.1636, 0.8364, 0.1511], ["Zn", "9b", 0.1677, 0.8323, 0.4946], ["Zn", "9b", 0.169, 0.831, 0.8396], ["Zn", "18c", 0.0448, 0.378, 0.3279]], "relaxed_in": "r²SCAN", "starting_structure": "a guess, made by putting other elements into a known structure and scaling its cell"}, "values": {"sites": {"Au": {"isomer_shift_mm_per_s": null, "quadrupole_splitting_mm_per_s": -0.52, "Vzz_1e21_V_per_m2": -4.9, "asymmetry": 0, "Vzz_axis": "along c (towards a neighbouring Zn)"}}}, "ground_state": {"method": "r²SCAN", "program": "dft", "energy_above_hull_meV_per_atom": 5, "magnetic_order": "none"}, "notes_on_the_results": {"notes": ["The parameters are for atoms at rest. Velocities are for the γ ray of 77.3 keV. The splitting has the sign of eQVzz, for the ground level's tabulated quadrupole moment Q of +547 mb (Stone, IAEA, INDC(NDS)-0833, 2021).", "At Au the isomer shift comes out as +2.45 mm/s.", "By Löwdin's projections in the DFT code, Au's d orbitals hold 9.74 electrons, and dxy + dx²−y² − (dxz + dyz)/2 − dz² is +0.02, with z along the axis of Vzz. These counts move charge from anions to cations, so they compare only between sites with like neighbours, and to about 0.03 electron. A positive imbalance makes Vzz more positive, but uneven p orbitals, which aren't counted, often outweigh it.", "The isomer shift is against a source in Pt, from the density at the nucleus by a straight line that is fitted to the measured shifts of 12 sites. It misses those by nearly a fifth of their range, so the shift isn't given as a value."]}, "run_times": {"this_property": ["r²SCAN single point with electric field gradients (19 atoms, 720 k-points): 3.9 min on 4 vCPUs (Intel Xeon).", "r²SCAN single point with electric field gradients on a coarser k-mesh as a check (19 atoms, 400 k-points): 77 s on 4 vCPUs (Intel Xeon).", "r²SCAN single point (19 atoms, 400 k-points): 29 s on 16 vCPUs (AMD EPYC).", "Together these used 28 vCPU-minutes."]}}